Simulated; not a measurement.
{"formula": "Gd2O2Se", "space_group": "P6_3/mmc", "property": "a calculation that gave no result", "of": {"calculation": "magnetocrystalline anisotropy", "settings": {"functional": "r2SCAN", "self-consistent": true}}, "method": {"name": "magnetocrystalline anisotropy, for the crystal as relaxed in r²SCAN", "program": "dft"}, "notes": ["The remaining notes are on the crystal's structure and ground state.", "The gap in r²SCAN is typically 20 to 30% too narrow, by our tests.", "r²SCAN can choose the wrong magnetic order, or give one to a crystal that really has none."], "structure": {"cell": {"a": 3.883, "c": 13.855}, "sites": [["Gd", "4f", "1/3", "2/3", 0.1045], ["O", "4f", "1/3", "2/3", 0.5627], ["Se", "2b", 0, 0, 0.25]], "relaxed_in": "r²SCAN", "starting_structure": "a calculated one from the Alexandria database"}, "ground_state": {"method": "r²SCAN", "program": "dft", "energy_above_hull_meV_per_atom": 5, "magnetic_order": "antiferromagnetic"}, "notes_on_the_results": {"notes": ["The anisotropy is not settled, since the spins' response to spin–orbit coupling comes out unstable. An unstable response may be the method's fault, or the calculated collinear order may be no minimum.", "The remaining notes are on the crystal's structure and ground state.", "The crystal lies 5 meV per atom above another structure of this formula, a measured one (COD 2310835) in space group P-3m1."]}, "run_times": {"this_calculation": ["r²SCAN single point with force-theorem magnetic anisotropy, stopped by an error, 3 runs (20 atoms, 24 k-points, spin-polarised): 24 to 38 s each on 16 vCPUs (AMD EPYC), summing to 91 s."]}}